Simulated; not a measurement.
{"formula": "Na4Zn2GeSi", "space_group": "Amm2", "property": "relaxed structure and formation energy", "method": {"name": "r²SCAN", "program": "dft", "known_error": "On alloys and other crystals with few anions or none in our tests, it missed measured formation enthalpies by 0.05 eV per atom and volumes by 1.5% on average. Its competing phases and elements may have used any of our builds. Put on one zero, their energies agreed within 0.13 meV per atom in nine of ten, but about one magnetic run in fifty ended in another state."}, "notes": ["A learned potential took the relaxation's first steps, and DFT finished it. No distortion of lower symmetry was looked for, except any that an order of spins or orbitals brings, so the crystal may be unstable against one.", "The hull is built from a list of measured and predicted phases of these elements, in the same method. Most of those were relaxed by a learned potential and then loosely by DFT, which in a few left the potential's cell as it was.", "A label such as Na1 counts that element's sites, in the structure's order.", "Our list of phases has no other structure of this formula, so none was compared."], "caution": "Some of these results are doubtful; see the notes after them.", "structure": {"cell": {"a": 5.423, "b": 9.13, "c": 7.352}, "sites": [["Na", "4d", 0, 0.1739, 0], ["Na", "4e", 0.5, 0.1739, 0.2834], ["Zn", "4c", 0.2507, 0, 0.6443], ["Ge", "2a", 0, 0, 0.3752], ["Si", "2b", 0.5, 0, 0.9059]], "relaxed_in": "r²SCAN", "before_relaxation": {"source": "a calculated one from the Open Quantum Materials Database", "space_group": "Amm2", "cell": {"a": 5.491, "b": 9.137, "c": 7.37}, "sites": [["Na", "4d", 0, 0.1753, 0], ["Na", "4e", 0.5, 0.1755, 0.2839], ["Zn", "4c", 0.2516, 0, 0.6438], ["Ge", "2a", 0, 0, 0.3714], ["Si", "2b", 0.5, 0, 0.9092]]}}, "values": {"formation_energy_eV_per_atom": -0.149, "energy_above_hull_meV_per_atom": 0, "cohesive_energy_eV_per_atom": 2.12, "band_gap_eV": 0.0, "states_at_fermi_level_per_eV_per_atom": 0.06, "unenhanced_sommerfeld_coefficient_mJ_per_K2_per_mol_of_atoms": 0.14, "density_g_per_cm3": 2.95, "volume_Å3_per_atom": 22.75, "magnetic_order": "none", "dimensions_of_bonding": 3, "is_polar": true, "nearest_neighbours_Å": {"Zn–Si": 2.35, "Zn–Ge": 2.4, "Na–Si": 3.11, "Na–Ge": 3.12}, "neighbours": {"Na1": "2 Ge at 3.12 and 3.18 Å, 5 Na (1 at 3.18, 2 at 3.42 and 2 at 3.44 Å), 2 Si at 3.22 Å and 4 Zn (2 at 3.35 and 2 at 3.44 Å)", "Na2": "2 Si at 3.11 and 3.20 Å, 5 Na (1 at 3.17, 2 at 3.42 and 2 at 3.44 Å), 2 Ge at 3.21 Å and 4 Zn (2 at 3.37 and 2 at 3.43 Å)", "Zn": "1 Si at 2.35 Å, 1 Ge at 2.40 Å (Si–Zn–Ge 179°), 2 Zn at 2.70 and 2.72 Å and 8 Na at 3.35 to 3.44 Å", "Ge": "2 Zn at 2.40 Å (69° apart) and 8 Na (2 at 3.12, 2 at 3.18 and 4 at 3.21 Å)", "Si": "2 Zn at 2.35 Å (70° apart) and 8 Na (2 at 3.11, 2 at 3.20 and 4 at 3.22 Å)"}, "lowest_mixture_of_other_formulas": [{"formula": "Na2ZnGe", "space_group": "Cmcm", "share_of_atoms": 0.5, "formation_energy_eV_per_atom": -0.202, "structure_is_from": "the Materials Project"}, {"formula": "Na2ZnSi", "space_group": "P6_3/mmc", "share_of_atoms": 0.5, "formation_energy_eV_per_atom": -0.095, "structure_is_by_analogy": true}], "energy_above_that_mixture_meV_per_atom": -1}, "notes_on_the_results": {"notes": ["The states at the Fermi level are averaged over about 0.1 eV. Its bands overlap so little that this average may be what gives it most of them, so they and the Sommerfeld coefficient are only rough.", "The formation energy is relative to bcc Na, hcp Zn, diamond Ge and diamond Si.", "No moments survive from a start with parallel spins.", "It has no gap, as the valence and conduction bands overlap, by at least 0.20 eV.", "Its bands, in r²SCAN, touch or overlap only slightly, and that functional can close a real gap."]}, "run_times": {"relaxation_and_ground_state": ["The learned potential PET-MAD, first guess at the structure, which DFT may not use (8 atoms): 10 s on 4 vCPUs (AMD EPYC).", "r²SCAN single point, 4 runs (8 atoms): from 11 s (180 k-points, light settings) to 20 s (490 k-points) on 4 vCPUs (AMD EPYC), summing to 66 s.", "r²SCAN relaxation (8 atoms, 200 k-points, 5 steps): 10 s on 16 vCPUs (AMD EPYC).", "r²SCAN single point with band energies, 2 runs (8 atoms, 240 k-points): 12 s (bands at 222 k-points) and 20 s (bands at 696 k-points) on 16 vCPUs (AMD EPYC).", "r²SCAN single point with band energies, 2 runs (8 atoms, 240 k-points): 14 s (bands at 14 k-points) and 16 s (bands at 18 k-points) on 4 vCPUs.", "Together these used 18 vCPU-minutes."]}}